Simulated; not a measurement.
{"formula": "Ba6AgGa2", "space_group": "Immm", "property": "Bader charges", "method": {"name": "r²SCAN, with Bader's analysis of an all-electron density by linearised augmented plane waves (LAPW), on the structure that was relaxed by PAW", "program": "The DFT code, after a first analysis in the DFT code", "known_error": "LAPW is used since a first analysis by PAW showed a very flat density between the atoms. There a small change of the density can create, remove or multiply the electrons outside the atoms, and the DFT code warns that even a small error or strain can change an atom's charge by over 1 e. We give no figure for LAPW's own error, and these values are for one functional, one volume and one k-mesh, and for its default basis. A larger basis can still change or remove a faint maximum."}, "notes": ["Sites are numbered by element in the order of the structure's list, and are given only where an element's atoms differ by 0.05 e or more.", "A Bader charge is not an oxidation state: in a salt it's usually smaller, and in an alloy it also counts how the atoms share the space.", "Our own script averages the atoms' charges, and gives any maximum of the density on a bond between two like atoms of a non-metal or metalloid to those atoms.", "Electrons between the atoms, as in an electride, count as an atom's unless the density has a maximum there.", "The remaining notes are on the crystal's structure and ground state.", "r²SCAN can give a metal moments that are too large, or that the real one lacks, and can choose the wrong order."], "caution": "The crystal's structure or ground state is in some doubt; see the notes after the results.", "values": {"mean_charges_e": {"Ba": 0.84, "Ag": -1.62, "Ga": -1.59}, "charges_of_unlike_sites_e": {"Ba1": 0.74, "Ba2": 0.88, "Ba3": 0.9, "Ga1": -1.49, "Ga2": -1.69}, "mean_basin_volumes_Å3": {"Ba": 40.2, "Ag": 60.0, "Ga": 43.2}, "electrons_outside_the_atoms_per_formula_unit": 0.25}, "structure": {"cell": {"a": 10.946, "b": 11.61, "c": 12.384}, "sites": [["Ba", "8l", 0, 0.214, 0.2033], ["Ba", "8m", 0.2787, 0, 0.3312], ["Ba", "8n", 0.3031, 0.1762, 0], ["Ag", "2a", 0, 0, 0], ["Ag", "2c", 0.5, 0.5, 0], ["Ga", "4g", 0, 0.3908, 0], ["Ga", "4j", 0.5, 0, 0.131]], "relaxed_in": "r²SCAN", "starting_structure": "a calculated one from the Alexandria database"}, "ground_state": {"method": "r²SCAN", "program": "dft", "energy_above_hull_meV_per_atom": null, "magnetic_order": "ferromagnetic"}, "notes_on_the_results": {"notes": ["The density has maxima away from the nuclei, whose 0.25 electrons per formula unit belong to no atom.", "Those maxima are faint: on the way to a nearby nucleus the density falls by at most 0.25%. The charges of a formula unit's atoms add up to the electrons outside the atoms, and so depend on them too.", "No other run in this record confirms LAPW's figures.", "The LAPW run was spin-polarised, and its cell of 18 atoms ended with an absolute magnetisation of 4.91 μB, for the first analysis's 4.90. Its warning lost_moment compares with the moments that it began with.", "The remaining notes are on the crystal's structure and ground state.", "Started from a learned potential's guess instead, DFT relaxes the crystal into another form, with space group Immm and 43.92 Å³ per atom, which is 4 meV per atom lower."]}, "run_times": {"this_property": ["r²SCAN single point with Bader charges (18 atoms, 5×5×5 k-mesh, spin-polarised): 7.9 min on 16 vCPUs (AMD EPYC).", "r²SCAN all-electron LAPW single point with Bader charges (18 atoms, 5×5×5 k-mesh, spin-polarised): 32 min on 16 vCPUs (Intel Xeon).", "Together these used 11 vCPU-hours."]}}